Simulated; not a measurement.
{"formula": "GaP", "space_group": "F-43m", "property": "a dopant's or impurity's charge states, levels and formation energy", "of": {"defect": "Si on Ga's site"}, "series": ["Guests on Ga's site in GaP (F-43m)", "Si on Ga's site in different crystals"], "results": {"r²SCAN": {"method": {"name": "r²SCAN supercell at one k-point, searched from several starting structures in PBEsol, corrected for its size, and set against HSE06's band edges", "program": "VASP 6.6.1 for the supercells and the alignment of the band edges, and our DFT code for the host's permittivities, gap in HSE06 and competing phases, with our own scripts for the search, the relaxations and the size correction", "known_error": "As it's run here, 16 levels of single donors were 0.12 eV from measured ones on average, or 39% of their mean depth. It gave no value for 4 more, which may be the harder ones. The tests of the method as it's run here weren't blind: the calculation, and our rules for which values count, were refined after results on those cases had been seen, though nothing was fitted to them. With earlier builds and no larger supercell, a blind test missed our pass mark on 20 donors, whose depths were 0.15 eV from measured ones on average (75% of the mean depth). Formation energies were checked only for 8 interstitial 3d metals in Si, and were 0.43 eV (16%) from measured ones on average, and mostly too low.", "formation_energies": "They are VASP's, all shifted by under 0.01 eV, which is our DFT code's difference from it on single points at a charge of +1, each with its own elements. That is because VASP's PAW files here are lighter."}, "values": {"host_band_gap_in_HSE06_eV": 2.26, "stable_charges": [1, 0], "transition_levels": [{"charges": "+1/0", "above_valence_band_eV": 2.0, "below_conduction_band_eV": 0.25}], "formation_energy_with_fermi_level_at_valence_band_top_eV": {"+1": -0.82, "0": 1.19, "-1": 3.67}, "formation_energy_with_fermi_level_in_mid_gap_eV": 0.31, "growth_for_these_energies": {"favours_the_defect": "most", "chemical_potentials_from_elements_at_0_K_eV": {"Si": -0.25, "Ga": -0.94}, "in_equilibrium_with": ["solid SiP from the Materials Project"]}, "unpaired_electrons": {"+1": 0, "0": 1}}, "bader_charges": {"method": "Bader's partition of r²SCAN's density in our DFT code, on VASP's structures and spins, in units of e. They are usually much smaller than formal charges.", "by_the_cell's_charge": {"+1": {"guest": 2.03, "atom_that_it_replaces": 0.92, "nearest_neighbours": [{"element": "P", "count": 4, "mean_charge": -1.13, "in_the_perfect_crystal": -0.92}]}, "0": {"guest": 1.85, "atom_that_it_replaces": 0.92, "nearest_neighbours": [{"element": "P", "count": 4, "mean_charge": -1.12, "in_the_perfect_crystal": -0.92}]}}}, "second_code": {"method": "Our DFT code repeated the stable states in r²SCAN as single points on VASP's structures and spins, with its own PAW files and its own energies of the elements. It then searched each for a lower electronic state, with the spin free and the atoms held. The structures, the band edges, any change in a larger supercell and any hydrogen-like estimate are taken from the first calculation, so those aren't checked.", "levels_above_valence_band": {"(+1/0)": {"VASP_eV": 2.0, "dft_eV": 2.01, "difference_as_percent_of_the_gap": 0.1}}, "formation_energy_from_the_elements_in_mid_gap": {"VASP_eV": 1.0, "dft_eV": 1.0, "difference_as_percent": -0.1}, "search_by_charge": {"+1": "It found no state more than 0.05 eV lower.", "0": "It found no state more than 0.05 eV lower."}}, "g0w0": {"method": "Our DFT code ran G₀W₀ from r²SCAN, without spin–orbit coupling, on the host's own cell, with a k-mesh of 4×4×4, and on the defect's closed shells, with the supercell's 54 sites and one k-point. A closed shell's quasiparticle gives the level with the atoms held, and our own code corrects that for the cell's size, taking its charge as a point. VASP's energy of the relaxation that follows is added where an electron leaves, and subtracted where one arrives. A level that takes several electrons at once is the mean of its steps. These levels weren't converged in the cell's size or checked against measurements, and a d or f level can depend strongly on the functional from which G₀W₀ starts.", "host's_gap_eV": 2.4, "levels": {"(+1/0)": {"r²SCAN's_level_as_percent_of_HSE06's_gap": 89, "G₀W₀'s_level_above_its_valence_band_eV": 2.19, "as_percent_of_its_gap": 91, "steps": [{"from_charge": 1, "to_charge": 0, "G₀W₀'s_level_with_the_atoms_held_eV": 2.34, "r²SCAN's_relaxation_energy_eV": 0.15}]}}}}, "HSE06": {"method": {"name": "HSE06 supercell at one k-point, with the atoms relaxed from where r²SCAN left them after a search in PBEsol, and corrected for its size", "program": "Our DFT code, after the semilocal runs in VASP 6.6.1, with our own scripts for the search, the relaxations and the size correction", "known_error": "As it's run here, 19 levels of single donors were 0.10 eV from measured ones on average, or 32% of their mean depth. It gave no value for 1 more, which may be the harder ones. The tests of the method as it's run here weren't blind: the calculation, and our rules for which values count, were refined after results on those cases had been seen, though nothing was fitted to them. With an earlier build of VASP, no larger supercell and the atoms held, a blind test missed our pass mark on 20 donors, whose depths were 0.13 eV from measured ones on average (59% of the mean depth)."}, "values": {"host_band_gap_eV": 2.26, "stable_charges": [1, 0], "transition_levels": [{"charges": "+1/0", "above_valence_band_eV": 2.09, "below_conduction_band_eV": 0.17}], "capture_of_a_carrier": {"charge_before": 0, "captures": "hole", "zero_phonon_line_eV": 2.09, "relaxation_energy_eV": 0.23, "mean_phonon_energy_meV": 38, "huang_rhys_factor": 6.0, "classical_barrier_to_nonradiative_capture_eV": 3.79, "emission_peak_if_radiative_eV": 1.86, "emission_width_at_300_K_eV": 0.28}}}, "DD-RSH-CAM": {"method": {"name": "DD-RSH-CAM supercell at one k-point, with the atoms relaxed from where r²SCAN left them after a search in PBEsol, and corrected for its size", "program": "Our DFT code, after the semilocal runs in VASP 6.6.1, with our own scripts for the search, the relaxations and the size correction", "known_error": "As it's run here, 20 levels of single donors were 0.15 eV from measured ones on average, or 50% of their mean depth, and mostly too deep. The tests of the method as it's run here weren't blind: the calculation, and our rules for which values count, were refined after results on those cases had been seen, though nothing was fitted to them. With an earlier build of VASP, no larger supercell and the atoms held, a blind test missed our pass mark on 17 donors, whose depths were 0.19 eV from measured ones on average (79% of the mean depth)."}, "values": {"host_band_gap_eV": 2.31, "stable_charges": [1, 0], "transition_levels": [{"charges": "+1/0", "above_valence_band_eV": 2.1, "below_conduction_band_eV": 0.21}]}}}, "formation_energy_from_the_elements_in_mid_gap": {"about": "The guest comes from its element at 0 K, and any atom that it replaces returns to its own, so no compound limits their chemical potentials. The Fermi level is in the middle of HSE06's gap, and each method has its own lowest charge there. The elements have r²SCAN's structures and magnetic orders in each method, but for weak moments and moves worth under 0.05 eV, and any change that r²SCAN found in a larger supercell is added in each. Unless it's noted otherwise, the r²SCAN and rev-vdW-DF2 values are VASP's, shifted by our DFT code's difference from it on single points in r²SCAN. The HSE06 value comes from the same code and supercells as its levels, with no dispersion forces. The rev-vdW-DF2 value comes from single points in VASP on r²SCAN's structures and spins, at each charge within 0.5 eV of the lowest in r²SCAN. HSE06's and rev-vdW-DF2's formation energies haven't been checked against measurements.", "r²SCAN": {"program": "VASP, shifted towards our DFT code", "charge": 1, "energy_eV": 1.0}, "HSE06": {"program": "our DFT code", "charge": 1, "energy_eV": 0.95, "by_charge_with_fermi_level_at_valence_band_top_eV": {"+1": -0.17, "0": 1.91}}, "rev-vdW-DF2": {"program": "VASP, shifted towards our DFT code", "charge": 1, "energy_eV": 0.87}, "agreement": {"on_the_sign": "they agree", "spread_eV": 0.13, "spread_as_percent_of_the_mean_size": 14}}, "explaining_quantities": {"about": "These are for the first supercell, and the charges that came out stable, except those whose energy is only an estimate. Each functional relaxes from the last one's structure, and stops once it's predicted to gain under 8 meV more (16 in r²SCAN, after its first step), so distances may be a few hundredths of an Å off its own minimum, or still the last one's. One k-point can split bonds that should be equal, by as much as 6% for a soft centre in a narrow gap, and so a splitting of that size doesn't show a real distortion. A guest's move off its site may be false too. Orbitals are Kohn–Sham ones at the supercell's one k-point, which misses the band edges, and count from that functional's own valence-band top with no correction for the cell's charge, so they aren't transition levels. The nearest atoms needn't all be bonded.", "host_band_edges_on_r²SCAN's_structure_with_the_mean_potentials_aligned": {"r²SCAN": {"valence_band_top_eV": 0.0, "conduction_band_bottom_eV": 1.85}, "HSE06": {"valence_band_top_eV": -0.25, "conduction_band_bottom_eV": 2.01}}, "host_static_permittivity_in_r²SCAN_principal_values": [11.4, 11.4, 11.4], "r²SCAN": {"moments_and_shares": "within VASP's atomic spheres", "nearest_atoms_of_the_replaced_atom_Å": {"P": [2.36, 2.36, 2.36, 2.36]}, "by_charge": {"+1": {"no_atom_moved_in_this_functional": true, "nearest_atoms_Å": {"P": [2.29, 2.29, 2.29, 2.29]}, "guest_off_its_site_Å": 0.0, "largest_move_of_a_host_atom_Å": 0.07, "the_cell's_moment_μB": 0, "highest_filled_orbital": {"eV": -0.18, "percent_on_the_guest": 0}, "lowest_empty_orbital": {"eV": 2.02, "percent_on_the_guest": 12}}, "0": {"no_atom_moved_in_this_functional": true, "nearest_atoms_Å": {"P": [2.28, 2.28, 2.3, 2.31]}, "guest_off_its_site_Å": 0.09, "largest_move_of_a_host_atom_Å": 0.12, "the_cell's_moment_μB": 1, "moment_on_the_guest_μB": 0.08, "highest_filled_orbital": {"eV": 1.79, "percent_on_the_guest": 17}, "lowest_empty_orbital": {"eV": 2.18, "percent_on_the_guest": 7}}}}, "HSE06": {"moments_and_shares": "Hirshfeld's and Voronoi's, in our DFT code", "nearest_atoms_of_the_replaced_atom_Å": {"P": [2.36, 2.36, 2.36, 2.36]}, "by_charge": {"+1": {"no_atom_moved_in_this_functional": true, "nearest_atoms_Å": {"P": [2.29, 2.29, 2.29, 2.29]}, "guest_off_its_site_Å": 0.0, "largest_move_of_a_host_atom_Å": 0.07, "the_cell's_moment_μB": 0, "highest_filled_orbital": {"eV": -0.25, "percent_on_the_guest": 1}, "lowest_empty_orbital": {"eV": 2.48, "percent_on_the_guest": 11}}, "0": {"nearest_atoms_Å": {"P": [2.28, 2.28, 2.3, 2.31]}, "guest_off_its_site_Å": 0.1, "largest_move_of_a_host_atom_Å": 0.13, "the_cell's_moment_μB": 1, "moment_on_the_guest_μB": 0.18, "highest_filled_orbital": {"eV": 1.9, "percent_on_the_guest": 17}, "lowest_empty_orbital": {"eV": 2.61, "percent_on_the_guest": 7}}}}, "DD-RSH-CAM": {"moments_and_shares": "Hirshfeld's and Voronoi's, in our DFT code", "nearest_atoms_of_the_replaced_atom_Å": {"P": [2.36, 2.36, 2.36, 2.36]}, "by_charge": {"+1": {"no_atom_moved_in_this_functional": true, "nearest_atoms_Å": {"P": [2.29, 2.29, 2.29, 2.29]}, "guest_off_its_site_Å": 0.0, "largest_move_of_a_host_atom_Å": 0.07, "the_cell's_moment_μB": 0, "highest_filled_orbital": {"eV": -0.23, "percent_on_the_guest": 1}, "lowest_empty_orbital": {"eV": 2.54, "percent_on_the_guest": 10}}, "0": {"no_atom_moved_in_this_functional": true, "nearest_atoms_Å": {"P": [2.28, 2.28, 2.3, 2.31]}, "guest_off_its_site_Å": 0.09, "largest_move_of_a_host_atom_Å": 0.12, "the_cell's_moment_μB": 1, "moment_on_the_guest_μB": 0.16, "highest_filled_orbital": {"eV": 1.93, "percent_on_the_guest": 15}, "lowest_empty_orbital": {"eV": 2.67, "percent_on_the_guest": 6}}}}}, "structure": {"host": {"relaxed_in": "r²SCAN", "relaxed_by": "our DFT code", "cell": {"a": 5.452}, "sites": [["Ga", "4a", 0, 0, 0], ["P", "4c", 0.25, 0.25, 0.25]], "starting_structure": "a measured one from the Crystallography Open Database"}, "defect_in_r²SCAN": {"supercell_vectors_Å": [[-8.178, 0.0, 8.178], [0.0, 8.178, 8.178], [-8.178, 8.178, 0.0]], "the_16_nearest_atoms_from_the_guest_by_charge_Å": {"+1": [["P", -1.32, 1.32, -1.32], ["P", 1.32, 1.32, 1.32], ["P", 1.32, -1.32, -1.32], ["P", -1.32, -1.32, 1.32], ["Ga", -2.73, 0.03, 2.73], ["Ga", 2.73, -2.72, 0.03], ["Ga", -2.73, -2.72, -0.03], ["Ga", -0.03, -2.72, -2.73], ["Ga", 0.03, -2.73, 2.73], ["Ga", 2.73, 0.03, -2.73], ["Ga", 2.73, 2.73, -0.03], ["Ga", -0.03, 2.73, 2.73], ["Ga", 2.73, -0.02, 2.73], ["Ga", -2.73, 2.73, 0.03], ["Ga", 0.02, 2.73, -2.73], ["Ga", -2.73, -0.02, -2.73]], "0": [["P", 1.35, -1.21, -1.38], ["P", -1.39, -1.21, 1.35], ["P", 1.29, 1.39, 1.29], ["P", -1.31, 1.38, -1.31], ["Ga", 2.7, -2.63, -0.02], ["Ga", -0.02, -2.63, 2.71], ["Ga", -0.01, -2.63, -2.74], ["Ga", -2.75, -2.63, -0.01], ["Ga", 2.7, 0.06, 2.71], ["Ga", -2.73, 0.06, -2.73], ["Ga", 2.7, 2.8, -0.05], ["Ga", -0.04, 2.8, 2.7], ["Ga", 2.73, 0.08, -2.77], ["Ga", -2.77, 0.08, 2.73], ["Ga", 0.01, 2.79, -2.73], ["Ga", -2.73, 2.79, 0.01]]}}}, "notes": {"on all the methods": ["Charges from +1 to −1 were calculated, in a supercell of 54 atoms whose images lie 11.6 Å apart. There, at one mean-value k-point, away from Γ, VASP relaxed 34 defect structures with PBEsol, and then, with r²SCAN, the best at each charge that the defect held. A relaxation stops, often at its first step in the second functional, once it is predicted to gain under 4 meV more in the first or 8 meV in the second (16 after its first step), and that gain is counted. One that runs out of steps may have up to 50 meV left. The size correction (after Kumagai and Oba) uses a static permittivity of 11.4. Of the structures in PBEsol, 20 began from random distortions, at charges of +1, 0 and −1. Where PBEsol left other forms near the best there, the lowest few were relaxed in r²SCAN too. Last, three in PBEsol began from the best structure of a nearby charge. That stage found no clearly lower state that is counted.", "With r²SCAN, VASP also ran the states that are stable or nearly so in a larger supercell, of 128 atoms whose images lie 15.4 Å apart, but at a charge of 0, a carrier that was held in the first cell didn't stay localised there by our test, which can be too strict. So they all keep the first cell's energies, of which that state's is less sure than usual.", "Only the nearest neighbours are listed, so longer bonds may be left out.", "Every value leaves out spin–orbit coupling, which in r²SCAN narrows the host's gap by 0.03 eV (1%).", "The host was relaxed with its symmetry kept. On a coarser k-mesh that both codes took, VASP's gap with the supercell's PAW files differs from our DFT code's in HSE06 by +0.000 eV (+0.0%), and in DD-RSH-CAM by +0.011 eV (+0.5%).", "DD-RSH-CAM's share of exact exchange comes from the electronic permittivity in r²SCAN, and wasn't made self-consistent. Fitted to the screening in the random-phase approximation on r²SCAN's bands, its inverse range is 1.25 Å⁻¹.", "The search can still miss a lower structure. In 91 settled defects of a random sample, twelve further random starting structures at each charge that they held lowered the least energy at some Fermi level by over 0.1 eV in 11, in r²SCAN's first supercell. The median of those falls was 0.4 eV (17% of the gap), and the largest 1.9 eV. Counting unstable charges too, 27 of 424 states fell by over 0.1 eV. This record's values include no such further random structures.", "To scale any error here, 0.1 eV is 4.4% of this crystal's gap in HSE06. The tests and other runs of ours that the methods' notes cite mostly used earlier builds of the programs."], "on r²SCAN": ["Aligned by the mean electrostatic potential, HSE06's valence-band top lies 0.25 eV below r²SCAN's, and its conduction-band bottom 0.16 eV above r²SCAN's, whose gap is 1.85 eV with the supercell's settings. Unless it is said below, a deep level stays put while those edges move, so its depth changes by that edge's shift.", "No negative state was found to be stable in the gap (though the crossing (0/−1) lies only 0.23 eV inside the conduction band).", "At a charge of +1, it has 4 P at 2.29 Å, where Ga had 4 P at 2.36 Å. At a charge of 0, with one unpaired electron and 77% of the atoms' spin on one Si, two Ga and two P, it has 4 P at 2.28 to 2.31 Å, where Ga had 4 P at 2.36 Å.", "The following capture's numbers are only for information, and aren't settled, since a carrier didn't stay localised in the larger supercell. At a charge of 0 the defect can capture a hole from the valence-band top, which frees 2.01 eV. The atoms then move, by 1.4 amu^½ Å in mass-weighted distance, and give 0.17 eV to phonons, so the emission peaks at 1.84 eV. Of that relaxation, 0.04 eV is the correction for the cell's size, mostly for the ions' polarisation beyond it. The motion and its forces are only those within the cell. By the forces that set off that motion, the phonons' mean energy is 37 meV, and so the Huang–Rhys factor is 4.5. That makes the band 0.19 eV wide at half its height in the cold, and 0.24 eV at 300 K. The two states' parabolas cross 5.0 eV up, which is the classical barrier to capture without light. Any error in HSE06's gap passes into these energies.", "These further numbers aren't settled. At a charge of 0 the search for a trapped electron found one that is bound by 0.30 eV, but only 20% of it lies on its leading atom. The distortion that traps the electron costs 0.24 eV, so that its light would peak at 1.72 eV.", "With the Fermi level less than 0.82 eV above the valence-band top its energy is below zero, so it would form until it had pushed the Fermi level back.", "The chemical potentials rest on energies at 0 K in r²SCAN, by our DFT code, of the elements, the host and any competing phases, each relaxed within its symmetry and searched for lower magnetic states in small cells. Those phases were picked from lists of known and predicted crystals by earlier calculations and learned potentials' estimates, so one may have been missed. Unmeasured cells that seem to be only the host with a little of the guest weren't counted.", "The formation energy depends only on the difference between the two chemical potentials, and other pairs may give the same."], "on HSE06": ["Our DFT code then relaxed the perfect cell and four of the defect's structures in HSE06, on the same lattice. The perfect cell's atoms hardly moved. The valence-band top is the perfect cell's highest level, moved by HSE06's step from its k-point to the true top, and the gap of 2.3 eV is HSE06's by our DFT code.", "At each structure's end our DFT code searched for a lower electronic state, with the net spin free. The atoms were held in that search, so it can miss a state that is lower only once they have moved. For the states that count it found none more than 0.03 eV lower.", "As the Fermi level rises through the gap, the defect's charge goes from +1 to 0. (+1/0) lies 2.09 eV above the valence-band top and 0.17 eV below the conduction-band bottom. No negative state was found to be stable in the gap (though the crossing (0/−1) lies only 0.27 eV inside the conduction band).", "Counting from the valence-band top, the study from r²SCAN's energies, in the same gap, has (+1/0) at 2.01 eV.", "At a charge of +1, it has 4 P at 2.29 Å, where Ga had 4 P at 2.36 Å. At a charge of 0, with one unpaired electron and 69% of the atoms' spin on one Si, three P and two Ga, it has 4 P at 2.28 to 2.31 Å, where Ga had 4 P at 2.36 Å.", "The defect's own relaxation in HSE06 gained 0.00 eV at +1, 0.00 eV at 0 and 0.01 eV at −1.", "At a charge of 0 the defect can capture a hole from the valence-band top, which frees 2.09 eV. The atoms then move, by 1.6 amu^½ Å in mass-weighted distance, and give 0.23 eV to phonons, so the emission peaks at 1.86 eV. Of that relaxation, 0.04 eV is the correction for the cell's size, mostly for the ions' polarisation beyond it. The motion and its forces are only those within the cell. By the forces that set off that motion, the phonons' mean energy is 38 meV, and so the Huang–Rhys factor is 6.0. That makes the band 0.22 eV wide at half its height in the cold, and 0.28 eV at 300 K. The two states' parabolas cross 3.8 eV up, which is the classical barrier to capture without light. Any error in HSE06's gap passes into these energies. Stiff modes rule the phonons' mean energy, so the Huang–Rhys factor is a lower bound. This hybrid's light, as it's calculated here, wasn't checked against measurement. In r²SCAN a carrier at a charge of 0 didn't stay localised in the larger supercell. The hybrid wasn't run there, so the first cell's small size may be what holds its own, and this capture's numbers are less sure."], "on DD-RSH-CAM": ["Our DFT code then relaxed the perfect cell and four of the defect's structures in DD-RSH-CAM, on the same lattice. The perfect cell's atoms hardly moved. The valence-band top is the perfect cell's highest level, moved by DD-RSH-CAM's step from its k-point to the true top, and the gap of 2.3 eV is DD-RSH-CAM's by our DFT code. DD-RSH-CAM's share of exact exchange falls from 100% at short range to 11% at long range, which is the inverse of the crystal's electronic permittivity, and is half way between at 0.4 Å.", "At each structure's end our DFT code searched for a lower electronic state, with the net spin free. The atoms were held in that search, so it can miss a state that is lower only once they have moved. For the states that count it found none more than 0.03 eV lower.", "As the Fermi level rises through the gap, the defect's charge goes from +1 to 0. (+1/0) lies 2.10 eV above the valence-band top and 0.21 eV below the conduction-band bottom. No negative state was found to be stable in the gap (though the crossing (0/−1) lies only 0.22 eV inside the conduction band).", "Counting from the valence-band top, the study from r²SCAN's energies, in HSE06's gap of 2.3 eV, has (+1/0) at 2.01 eV. That puts (+1/0) 0.25 eV below HSE06's conduction-band bottom.", "At a charge of +1, it has 4 P at 2.29 Å, where Ga had 4 P at 2.36 Å. At a charge of 0, with one unpaired electron and 63% of the atoms' spin on one Si, three P and two Ga, it has 4 P at 2.28 to 2.31 Å, where Ga had 4 P at 2.36 Å.", "The defect's own relaxation in DD-RSH-CAM gained 0.00 eV at +1, 0.00 eV at 0 and 0.01 eV at −1.", "At a charge of 0 the defect can capture a hole from the valence-band top, which frees 2.10 eV. Of that relaxation, 0.04 eV is the correction for the cell's size, mostly for the ions' polarisation beyond it. The motion and its forces are only those within the cell. By the forces that set off that motion, the phonons' mean energy is 39 meV, and so the Huang–Rhys factor is 4.2. That makes the band 0.19 eV wide at half its height in the cold, and 0.24 eV at 300 K. The two states' parabolas cross 5.7 eV up, which is the classical barrier to capture without light. Any error in DD-RSH-CAM's gap passes into these energies. Stiff modes rule the phonons' mean energy, so the Huang–Rhys factor is a lower bound. This hybrid's light, as it's calculated here, wasn't checked against measurement. In r²SCAN a carrier at a charge of 0 didn't stay localised in the larger supercell. The hybrid wasn't run there, so the first cell's small size may be what holds its own, and this capture's numbers are less sure."]}, "run_times": ["HSE06 single point, with a search for lower states, in our DFT code (54 atoms): 87 s on 8 vCPUs (AMD EPYC).", "HSE06 relaxation, with a search for lower states, in our DFT code (54 atoms): 44 s on 8 vCPUs (AMD EPYC).", "HSE06 band edges of the host in our DFT code (2 atoms): 6 s on 16 vCPUs (AMD EPYC).", "HSE06 relaxation, with a search for lower states, in our DFT code (54 atoms): 19 s on one H200.", "HSE06 relaxation, with a search for lower states, in our DFT code, 3 runs (54 atoms): 16 to 30 s each on one H100.", "DD-RSH-CAM single point, with a search for lower states, in our DFT code (54 atoms): 125 s on 8 vCPUs (AMD EPYC).", "DD-RSH-CAM relaxation, with a search for lower states, in our DFT code (54 atoms): 57 s on 8 vCPUs (AMD EPYC).", "DD-RSH-CAM band edges of the host in our DFT code (2 atoms): 6 s on 16 vCPUs (AMD EPYC).", "DD-RSH-CAM relaxation, with a search for lower states, in our DFT code, 3 runs (54 atoms): 22 to 32 s each on one H100.", "DD-RSH-CAM relaxation, with a search for lower states, in our DFT code (54 atoms): 37 s on one H200.", "HSE06 single point, with a search for lower states, in our DFT code (54 atoms): 12 s on one H100.", "DD-RSH-CAM single point, with a search for lower states, in our DFT code (54 atoms): 11 s on one H100.", "HSE06 single point of a reference in our DFT code, 2 runs (2 to 4 atoms): 7 to 23 s each on 8 vCPUs (AMD EPYC).", "r²SCAN single point, with a search for lower states, in our DFT code, 3 runs (54 atoms): 23 to 60 s each on 8 vCPUs (AMD EPYC).", "r²SCAN single point of a reference in our DFT code, 2 runs (2 to 4 atoms): 2 to 6 s each on 8 vCPUs (AMD EPYC).", "G₀W₀ of the host in our DFT code (2 atoms): 6 s on 16 vCPUs (AMD EPYC).", "G₀W₀ of a doped supercell in our DFT code (54 atoms): 108 s on 16 vCPUs (AMD EPYC)."]}